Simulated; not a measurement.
{"material": "amorphous SiO₂/largely crystalline HfO₂ with an oxide layer of 75% Ce and 25% Dy", "family": "dipole layers between amorphous silica and largely crystalline hafnia", "design": {"dopant": "Ce", "codopant": "Dy", "share": 25}, "added_cations_1e14_per_cm2": {"Ce": 5.44, "Dy": 1.81}, "method": "Learned potentials made this structure. NEP89 quenched the two films, and PET-MAD relaxed them, and then, with every mass set to 25 u, melted the middle of the stack at 5000 K, held it at 3200 K for 4.5 ps, cooled it to 1400 K in 9 ps and then to 100 K, and relaxed it. r²SCAN in our DFT code at 500 eV (PAW, Γ point, dipole correction) then relaxed it for up to 12 steps, towards 0.12 eV/Å. Atoms tagged 0 stayed where the potentials put them, and those tagged 2 moved as one body. The undoped stacks' and crystalline oxides' values were calculated beforehand in our DFT code, with the same PAW files. A threshold shift is the vacuum step of a blank, which is the same stack with a layer of HfO₂, less this stack's. The learned potential is poor for open 4f shells, so it melted Y in place of Dy, and only the DFT relaxation tells the two apart. There Dy is trivalent, with its 4f electrons held in the core, so their levels are left out of the gap.", "check_against_measurements": "This method missed its check: for six elements, differences between mean shifts were 0.32 V off, where 0.25 was allowed and predicting no change gives 0.44. That supports a large change's direction, and not its size. The other quantities are unchecked. No measured shift was compared for Ce. Measured with Dy alone, in other stacks: about −0.25 V from a 1 nm cap, of which an unknown share reached the interface (Van Elshocht et al., Journal of Vacuum Science and Technology B 27, 209, 2009).", "limits": "There is no silicon channel, gate metal or fixed charge, and the layer was put at the interface by hand. The potentials have no explicit long-range electrostatics. PET-MAD's energies favour large dipoles more than r²SCAN's do, so it probably exaggerates differences between layers. The slab's free faces can set its gap. The melt's height is fixed by an assumed volume for each oxide, which the added thickness mostly repeats.", "note": "This is one small glass. Its step scatters from glass to glass by 0.6 to 1.2 V, depending on the layer, so only the mean of many is a prediction. A state's shares are as our DFT code divides it among the atoms, and another division would give other shares.", "caution": "Some of these results are doubtful; see the notes after them.", "zero_of_the_shifts": "The blank only adds HfO₂ to HfO₂, which should shift nothing, yet its vacuum step lies 0.26 ± 0.05 V from that of the stack with no layer, for an unknown cause. So the zero of these shifts is unsure by about that much, and those from the blank were mostly more negative than the measured ones.", "threshold_shift_of_all_cells_V": {"mean": -0.391, "standard_error": 0.057, "cells": 126, "mean_from_the_stack_with_no_layer": -0.13}, "r2SCAN": {"vacuum_step_hafnia_less_silica_eV": -1.937, "slab_gap_eV": 1.729, "highest_filled_state_shares": {"Si": 0.01, "O": 0.86, "Hf": 0.01, "Ce": 0.11, "Dy": 0.01}, "lowest_empty_state_shares": {"Si": 0.0, "O": 0.04, "Hf": 0.0, "Ce": 0.96, "Dy": 0.0}, "threshold_shift_V": 0.02, "largest_force_left_eV_per_angstrom": 0.075, "dopants": {"Ce": {"effective_coordination_number": 4.39, "oxygen_bond_angstrom": 2.194, "share_of_its_oxygens_on_Si": 0.31, "share_of_its_oxygens_on_Hf": 0.58}, "Dy": {"effective_coordination_number": 6.7, "oxygen_bond_angstrom": 2.342, "share_of_its_oxygens_on_Si": 0.36, "share_of_its_oxygens_on_Hf": 0.55}}, "Si_O_Si_bridges": 41, "oxygens_on_one_Si": 14, "O_O_bonds": 0}, "structure_from_the_learned_potentials": {"cell_angstrom": [10.5, 10.5, 29.0], "elements": "Si Si O O Si O Si O O O O O Si O O O Si O O O O Si O O Si O O O O O Si O O O O O O Si O O Si O O O Si O O O O O O Si O Si O O O Si O Si Si O Si Si Si Si Si O Si O Si O O O O Hf O Hf O O Hf O O Hf Hf Hf O Hf Hf O Hf O O O O O O O O Hf Hf O O O Hf Hf O Hf O O O O O Hf O O Hf Hf O O O Hf O O O O O Hf O O O Hf Hf O O O O Hf Hf Hf O O O O Ce O O Dy O O O O Ce Ce O O Ce O O Ce O Dy O Ce O O O", "tags": "11101100101010010100111100111001100011101110011100100000011110100000011022212222111112112111122221212221221222112112221111211121112221221121212111111111111111111111111", "positions_angstrom": [[8.572, 6.303, 12.495], [10.209, 3.792, 11.696], [9.662, 7.477, 9.931], [8.092, 8.083, 7.679], [0.168, 2.668, 9.002], [9.003, 7.904, 12.411], [3.524, 4.917, 7.705], [3.116, 3.634, 6.76], [5.112, 0.526, 12.17], [4.098, 6.416, 5.213], [9.127, 0.213, 16.842], [0.769, 2.7, 5.784], [3.881, 6.31, 13.232], [2.774, 8.664, 6.183], [2.64, 6.227, 7.346], [7.539, 1.536, 9.719], [5.498, 5.743, 5.845], [0.242, 3.863, 10.13], [1.29, 6.825, 5.257], [4.812, 10.078, 5.777], [4.722, 9.154, 10.233], [4.733, 3.456, 9.873], [9.935, 5.38, 12.198], [4.081, 2.189, 18.233], [6.309, 0.128, 5.971], [5.06, 5.32, 7.352], [6.694, 8.763, 11.885], [4.51, 7.427, 12.209], [3.556, 4.407, 9.236], [6.863, 2.955, 7.414], [2.055, 2.389, 6.74], [5.099, 2.125, 9.011], [2.349, 6.04, 12.758], [10.346, 6.828, 7.598], [1.585, 2.335, 8.298], [8.13, 5.674, 8.692], [10.117, 1.36, 9.791], [8.787, 1.385, 10.735], [6.846, 6.8, 16.532], [6.619, 6.899, 5.789], [3.812, 1.428, 11.804], [8.711, 0.017, 11.596], [6.011, 6.988, 9.932], [3.594, 10.123, 8.212], [2.75, 7.057, 5.952], [7.597, 5.731, 11.381], [6.1, 4.319, 9.908], [2.131, 8.724, 10.079], [6.418, 1.572, 5.212], [9.166, 7.465, 5.357], [8.922, 2.752, 11.647], [3.431, 10.082, 6.606], [10.021, 4.987, 5.847], [7.791, 7.989, 6.072], [2.642, 0.963, 6.242], [6.151, 4.342, 5.238], [6.517, 0.387, 7.556], [5.496, 8.046, 11.071], [1.851, 8.755, 15.804], [3.317, 9.79, 9.775], [9.608, 10.129, 18.269], [9.66, 3.036, 7.767], [6.966, 5.668, 9.899], [9.029, 7.041, 8.518], [10.364, 6.546, 5.987], [6.956, 3.012, 5.781], [6.589, 1.735, 8.442], [8.534, 3.008, 5.385], [9.867, 3.431, 6.192], [4.209, 2.938, 11.304], [8.093, 9.299, 12.497], [7.341, 9.453, 5.519], [6.005, 7.348, 23.782], [8.397, 9.097, 21.775], [3.197, 0.348, 23.729], [3.118, 5.797, 19.594], [5.676, 2.098, 21.971], [9.814, 0.344, 22.26], [6.004, 0.349, 23.782], [3.147, 9.099, 21.773], [8.46, 5.628, 19.745], [3.647, 6.77, 14.818], [0.639, 9.553, 18.116], [2.59, 2.344, 19.549], [1.92, 0.089, 16.613], [7.148, 9.097, 23.359], [6.183, 3.966, 16.434], [8.333, 2.406, 19.349], [4.563, 7.348, 22.255], [3.511, 9.401, 17.798], [0.136, 7.356, 18.155], [1.87, 7.445, 19.378], [3.334, 3.5, 15.25], [5.676, 5.597, 21.97], [3.147, 2.099, 21.773], [0.755, 0.345, 23.785], [3.147, 5.601, 21.773], [3.802, 0.63, 16.053], [8.445, 3.849, 23.734], [5.412, 3.756, 18.359], [1.9, 5.595, 23.36], [6.004, 3.849, 23.784], [0.425, 9.097, 21.972], [1.754, 4.25, 19.279], [7.15, 5.597, 23.36], [1.9, 2.096, 23.36], [0.638, 4.079, 15.592], [7.149, 2.097, 23.361], [0.755, 3.846, 23.788], [3.195, 3.848, 23.728], [6.949, 6.93, 19.718], [2.09, 0.466, 19.943], [8.396, 2.099, 21.776], [5.139, 3.728, 14.704], [3.081, 1.585, 13.238], [3.196, 7.348, 23.731], [9.812, 7.346, 22.26], [4.564, 3.849, 22.256], [9.55, 3.85, 20.179], [9.739, 7.408, 16.117], [4.229, 3.918, 20.127], [0.538, 3.968, 17.546], [0.424, 5.596, 21.973], [9.272, 0.542, 19.592], [9.151, 2.959, 17.597], [9.814, 7.114, 20.102], [0.424, 2.096, 21.975], [5.082, 0.418, 17.722], [1.409, 2.092, 17.852], [6.128, 2.121, 14.209], [0.756, 7.346, 23.785], [1.901, 9.095, 23.359], [9.812, 3.846, 22.261], [4.373, 5.549, 18.041], [8.446, 7.348, 23.735], [8.446, 0.346, 23.733], [4.806, 10.384, 19.931], [2.939, 9.2, 19.697], [4.564, 0.349, 22.257], [1.712, 2.717, 14.376], [5.675, 9.099, 21.969], [0.963, 8.218, 13.178], [8.396, 5.6, 21.775], [6.589, 1.765, 18.538], [6.797, 8.889, 19.805], [3.005, 0.649, 10.623], [6.08, 9.064, 17.834], [4.675, 7.501, 16.686], [5.554, 8.759, 15.14], [7.881, 9.862, 14.006], [4.958, 5.103, 13.318], [1.409, 6.069, 17.215], [5.202, 0.072, 14.228], [8.093, 1.838, 15.587], [6.493, 0.485, 16.206], [9.506, 5.545, 18.002], [1.312, 6.961, 14.959], [7.075, 4.134, 19.374], [8.482, 3.586, 14.785], [8.254, 5.428, 15.949], [7.994, 6.161, 13.97], [7.726, 8.864, 16.096], [0.99, 1.116, 15.235], [0.927, 7.495, 11.32], [0.783, 3.204, 12.703], [4.315, 7.489, 20.166], [8.747, 8.736, 18.348]]}, "structure_after_r2SCAN": {"cell_angstrom": [10.5, 10.5, 29.0], "elements": "Si Si O O Si O Si O O O O O Si O O O Si O O O O Si O O Si O O O O O Si O O O O O O Si O O Si O O O Si O O O O O O Si O Si O O O Si O Si Si O Si Si Si Si Si O Si O Si O O O O Hf O Hf O O Hf O O Hf Hf Hf O Hf Hf O Hf O O O O O O O O Hf Hf O O O Hf Hf O Hf O O O O O Hf O O Hf Hf O O O Hf O O O O O Hf O O O Hf Hf O O O O Hf Hf Hf O O O O Ce O O Dy O O O O Ce Ce O O Ce O O Ce O Dy O Ce O O O", "tags": "11101100101010010100111100111001100011101110011100100000011110100000011022212222111112112111122221212221221222112112221111211121112221221121212111111111111111111111111", "positions_angstrom": [[8.628, 6.234, 12.47], [10.258, 3.702, 11.7], [9.671, 7.466, 9.922], [8.092, 8.083, 7.679], [0.169, 2.659, 8.983], [9.065, 7.824, 12.349], [3.524, 4.917, 7.705], [3.116, 3.634, 6.76], [5.246, 0.514, 11.973], [4.098, 6.416, 5.213], [9.275, 0.016, 16.58], [0.769, 2.7, 5.784], [4.017, 6.164, 13.111], [2.774, 8.664, 6.183], [2.64, 6.227, 7.346], [7.548, 1.548, 9.714], [5.498, 5.743, 5.845], [0.232, 3.843, 10.124], [1.29, 6.825, 5.257], [4.812, 10.078, 5.777], [4.726, 9.08, 10.186], [4.722, 3.441, 9.861], [9.986, 5.283, 12.236], [4.279, 2.017, 18.003], [6.309, 0.128, 5.971], [5.06, 5.32, 7.352], [6.734, 8.717, 11.835], [4.556, 7.396, 12.174], [3.556, 4.42, 9.242], [6.863, 2.955, 7.414], [2.055, 2.389, 6.74], [5.091, 2.113, 8.998], [2.484, 5.859, 12.655], [10.346, 6.828, 7.598], [1.585, 2.335, 8.298], [8.13, 5.674, 8.692], [10.137, 1.326, 9.734], [8.818, 1.33, 10.68], [7.036, 6.61, 16.484], [6.619, 6.899, 5.789], [3.882, 1.34, 11.706], [8.776, -0.093, 11.445], [6.042, 6.933, 9.913], [3.594, 10.123, 8.212], [2.75, 7.057, 5.952], [7.667, 5.654, 11.352], [6.101, 4.28, 9.917], [2.144, 8.634, 9.994], [6.418, 1.572, 5.212], [9.166, 7.465, 5.357], [8.986, 2.645, 11.664], [3.431, 10.082, 6.606], [10.021, 4.987, 5.847], [7.791, 7.989, 6.072], [2.642, 0.963, 6.242], [6.151, 4.342, 5.238], [6.517, 0.387, 7.556], [5.529, 8.0, 11.022], [2.067, 8.563, 15.601], [3.319, 9.717, 9.74], [9.772, 9.952, 18.004], [9.66, 3.036, 7.767], [6.987, 5.614, 9.891], [9.029, 7.041, 8.518], [10.364, 6.546, 5.987], [6.956, 3.012, 5.781], [6.589, 1.735, 8.442], [8.534, 3.008, 5.385], [9.867, 3.431, 6.192], [4.16, 2.892, 11.269], [8.177, 9.217, 12.376], [7.341, 9.453, 5.519], [6.238, 7.179, 23.547], [8.63, 8.928, 21.54], [3.43, 0.178, 23.494], [3.311, 5.63, 19.363], [5.909, 1.929, 21.736], [10.047, 0.175, 22.025], [6.237, 0.179, 23.547], [3.38, 8.93, 21.538], [8.646, 5.478, 19.53], [3.821, 6.536, 14.712], [0.808, 9.396, 17.874], [2.802, 2.176, 19.328], [2.108, -0.133, 16.387], [7.381, 8.928, 23.124], [6.374, 3.812, 16.196], [8.531, 2.26, 19.093], [4.796, 7.179, 22.02], [3.748, 9.207, 17.582], [0.35, 7.205, 17.974], [2.08, 7.31, 19.189], [3.557, 3.352, 15.038], [5.909, 5.428, 21.735], [3.38, 1.93, 21.538], [0.988, 0.175, 23.55], [3.38, 5.432, 21.538], [3.985, 0.442, 15.838], [8.678, 3.68, 23.499], [5.594, 3.589, 18.121], [2.133, 5.426, 23.125], [6.237, 3.68, 23.549], [0.658, 8.927, 21.737], [1.954, 4.081, 19.136], [7.383, 5.428, 23.126], [2.133, 1.926, 23.125], [0.85, 3.953, 15.452], [7.382, 1.928, 23.126], [0.988, 3.677, 23.553], [3.428, 3.678, 23.493], [7.166, 6.808, 19.614], [2.326, 0.285, 19.693], [8.63, 1.93, 21.541], [5.338, 3.609, 14.46], [3.197, 1.368, 13.163], [3.43, 7.179, 23.496], [10.045, 7.176, 22.026], [4.797, 3.68, 22.021], [9.753, 3.691, 19.929], [9.98, 7.198, 15.919], [4.459, 3.756, 19.893], [0.729, 3.819, 17.404], [0.658, 5.426, 21.738], [9.425, 0.371, 19.316], [9.326, 2.796, 17.342], [10.024, 6.955, 19.882], [0.657, 1.927, 21.74], [5.282, 0.258, 17.48], [1.594, 1.962, 17.675], [6.294, 1.967, 14.027], [0.989, 7.176, 23.55], [2.134, 8.925, 23.124], [10.046, 3.676, 22.026], [4.558, 5.364, 17.812], [8.679, 7.179, 23.5], [8.679, 0.177, 23.498], [5.064, 10.223, 19.715], [3.179, 9.021, 19.479], [4.797, 0.18, 22.022], [1.881, 2.568, 14.253], [5.908, 8.929, 21.734], [1.044, 7.996, 13.05], [8.63, 5.43, 21.54], [6.796, 1.612, 18.272], [7.015, 8.77, 19.586], [2.998, 0.558, 10.597], [6.308, 8.916, 17.618], [4.865, 7.334, 16.525], [5.757, 8.549, 14.955], [8.013, 9.822, 13.87], [5.13, 4.992, 13.069], [1.636, 5.882, 17.102], [5.342, -0.12, 14.008], [8.228, 1.664, 15.359], [6.649, 0.299, 15.967], [9.707, 5.395, 17.802], [1.466, 6.714, 14.8], [7.288, 4.0, 19.079], [8.663, 3.456, 14.592], [8.415, 5.229, 15.841], [8.026, 6.144, 13.94], [7.889, 8.659, 15.872], [1.148, 0.957, 15.085], [1.006, 7.313, 11.189], [0.897, 3.104, 12.628], [4.536, 7.315, 19.923], [8.947, 8.542, 18.11]]}, "notes_on_the_results": {"known_limit": "Where our DFT code holds a lanthanide's 4f shell in the core, it uses pslibrary's PAW files with an added f projector. That projector was set by agreement with VASP, so a repeat in VASP isn't wholly independent. "}, "run_times": ["melt and quench of 2 cells with the learned potential PET-MAD, 64 runs (167 atoms): 2,269 to 6,037 s each on 4 vCPUs (AMD EPYC, Intel Xeon).", "r²SCAN relaxation in our DFT code, 127 runs (167 atoms): 453 to 4,989 s each on 16 vCPUs (AMD EPYC, Intel Xeon).", "HSE06 single point in our DFT code, 4 runs (167 atoms): 740 to 1,771 s each on 16 vCPUs (Intel Xeon).", "r²SCAN relaxation in our DFT code, with no result as it passed its time limit: 21,604 s on 16 vCPUs (Intel Xeon)."]}